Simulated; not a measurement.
{"material": "amorphous MgSrO₂ on 4H-SiC", "family": "amorphous insulators on GaN and silicon carbide", "design": {"channel": "4H-SiC", "host": "Mg", "guest": "Sr", "share": 0.5, "nitrogen": 0}, "what": "one cell of amorphous MgSrO₂", "formula": "Mg29Sr29O58", "method": "Quenched from the melt with the learned potential PET-MAD, which also gave the vibrations, and relaxed with its cell in r²SCAN (our DFT code). The gap with vibrations is from one snapshot, so its difference from the gap at rest is noisy. A gap is at Γ. It passes over one filled level for every 20 anions, and up to as many empty ones that are spread over fewer than ten atoms. The optical permittivity is from r²SCAN in VASP.", "check_against_measurements": {"summary": "Barriers for holes were compared with 18 photoemission values from three groups, mostly of simple oxides on GaN. A change of insulator within one group's values was 0.63 eV off, against 1.03 eV for predicting no change, but among the metal oxides alone it was hardly better than predicting no change. Barriers for electrons failed the same check (1.6 eV off, no better than no change), and oxynitrides, the interface's own dipole and the other properties are unchecked.", "properties": {"barrier for holes": {"bar": "missed, with an error in a change of 0.63 eV, where 0.5 was allowed and predicting no change gives 1.03", "least_change_taken_as_resolved": "0.65 eV"}}, "failed": {"barrier for electrons": "an error in a change of 1.63 eV, against a bar of 0.50 and 1.60 for predicting no change"}}, "known_limit": "Against 12 measured cases on GaN and SiC, ten of this method's conduction edges were within about 0.8 eV, as often high as low. MgO's was about 3 eV too low, and that of an oxide of Al and Ti 1.5 eV too high. So a change in the barrier for electrons between insulators was no better than predicting none.", "caveats": ["By our own rule, a cell is partly crystallised if its cations' strongest Bragg peak is over half a perfect crystal's. Glassy ones have 0.15 to 0.4 of it, and some lie between.", "The hybrid's gaps of these glasses can miss those of real films by about 2 eV either way. Silica's is 9.9 eV against a measured 8.9 (Afanas'ev and Stesmans, 2000), and MgO's barriers on GaN are 2.3 eV for holes and 0.1 for electrons, against a measured 1.2 and 2.8 (Supardan and colleagues, 2019)."], "quench_ps": 14.1, "partly_crystallised": false, "density_g_cm3": 3.825, "optical_permittivity_zz": 3.155, "gap_ev": {"r2scan": 2.939, "hse06": 3.866, "dielectric_dependent_pbe0": 5.173, "dielectric_dependent_pbe0_with_vibrations": 5.144}, "cations": {"Mg": {"anions_around": 4.103, "median_bond_angstrom": 1.989}, "Sr": {"anions_around": 5.621, "median_bond_angstrom": 2.535}}, "largest_force_left_ev_angstrom": 0.042, "structure_from_learned_potential": {"lattice_angstrom": [[12.199, 0.0, 0.0], [0.0, 12.199, 0.0], [0.0, 0.0, 12.199]], "sites_fractional": [["O", 0.2729, 0.8638, 0.7054], ["O", 0.7384, 0.6282, 0.777], ["Sr", 0.4308, 0.7444, 0.7398], ["O", 0.1161, 0.7983, 0.8919], ["Mg", 0.3722, 0.6935, 0.4987], ["Mg", 0.503, 0.5, 0.6655], ["Mg", 0.5626, 0.987, 0.1692], ["Mg", 0.9638, 0.5305, 0.1177], ["O", 0.0271, 0.0434, 0.7825], ["Sr", 0.262, 0.2326, 0.9739], ["O", 0.1615, 0.8215, 0.1365], ["Mg", 0.9765, 0.8869, 0.805], ["Sr", 0.5773, 0.1263, 0.4224], ["O", 0.7454, 0.7759, 0.2758], ["Mg", 0.1712, 0.7434, 0.7469], ["Sr", 0.9914, 0.7574, 0.0383], ["Mg", 0.6598, 0.7284, 0.1484], ["O", 0.7113, 0.0534, 0.2067], ["O", 0.7007, 0.1437, 0.5985], ["Mg", 0.9034, 0.7638, 0.3311], ["O", 0.9594, 0.2497, 0.3386], ["Mg", 0.2409, 0.7721, 0.0047], ["Sr", 0.1636, 0.4976, 0.9584], ["Mg", 0.7169, 0.4614, 0.7762], ["Sr", 0.0199, 0.0706, 0.3822], ["O", 0.1099, 0.0809, 0.0108], ["Mg", 0.0023, 0.3816, 0.2667], ["Sr", 0.9291, 0.0179, 0.0767], ["O", 0.9345, 0.9207, 0.2698], ["O", 0.5772, 0.9786, 0.9983], ["O", 0.4593, 0.1692, 0.5796], ["O", 0.4551, 0.1836, 0.0299], ["O", 0.4021, 0.656, 0.3481], ["Mg", 0.056, 0.0975, 0.6324], ["O", 0.5109, 0.6449, 0.5788], ["O", 0.3319, 0.3992, 0.9104], ["O", 0.698, 0.4617, 0.9391], ["O", 0.4778, 0.2609, 0.3322], ["O", 0.8143, 0.9148, 0.6917], ["Mg", 0.4924, 0.8427, 0.0244], ["Sr", 0.2142, 0.9751, 0.8555], ["Sr", 0.3099, 0.2553, 0.6792], ["Sr", 0.5731, 0.7841, 0.3908], ["Sr", 0.6952, 0.7242, 0.6199], ["O", 0.3625, 0.4392, 0.6197], ["O", 0.8832, 0.8859, 0.9395], ["Sr", 0.2506, 0.0227, 0.1322], ["O", 0.6815, 0.9455, 0.443], ["Mg", 0.026, 0.1545, 0.9006], ["O", 0.6451, 0.5693, 0.1826], ["Sr", 0.4391, 0.6039, 0.165], ["Mg", 0.0086, 0.3498, 0.7293], ["Sr", 0.2994, 0.1623, 0.3858], ["O", 0.9432, 0.6545, 0.2094], ["O", 0.1819, 0.1594, 0.5531], ["O", 0.4356, 0.0448, 0.2477], ["Sr", 0.1838, 0.8656, 0.5209], ["O", 0.0772, 0.7404, 0.3719], ["Mg", 0.3665, 0.5522, 0.887], ["Mg", 0.7105, 0.4543, 0.0974], ["O", 0.8635, 0.412, 0.754], ["Sr", 0.3958, 0.4419, 0.421], ["O", 0.2662, 0.2201, 0.1775], ["Mg", 0.4772, 0.0834, 0.9077], ["O", 0.0126, 0.9714, 0.5424], ["O", 0.6961, 0.3758, 0.3727], ["O", 0.4111, 0.4238, 0.2064], ["O", 0.9578, 0.2296, 0.6332], ["Sr", 0.4152, 0.9874, 0.6377], ["O", 0.6398, 0.3163, 0.1272], ["O", 0.5808, 0.8838, 0.6903], ["O", 0.527, 0.8236, 0.1862], ["Mg", 0.4291, 0.2058, 0.1857], ["Mg", 0.6919, 0.9769, 0.6002], ["Sr", 0.0341, 0.6246, 0.5294], ["O", 0.8646, 0.4153, 0.1591], ["Mg", 0.9184, 0.8527, 0.5837], ["O", 0.0695, 0.3075, 0.8743], ["O", 0.9911, 0.4949, 0.3822], ["O", 0.5071, 0.5644, 0.8186], ["Sr", 0.3467, 0.8504, 0.2857], ["Mg", 0.0907, 0.8606, 0.2694], ["Mg", 0.5808, 0.2189, 0.6802], ["Sr", 0.9334, 0.6034, 0.7839], ["Mg", 0.6362, 0.6095, 0.9016], ["Mg", 0.2382, 0.5308, 0.6589], ["Mg", 0.5639, 0.374, 0.2584], ["O", 0.6107, 0.7367, 0.9885], ["O", 0.6013, 0.173, 0.8344], ["O", 0.0147, 0.7661, 0.6874], ["Sr", 0.7011, 0.8744, 0.8667], ["Mg", 0.7673, 0.9355, 0.3037], ["O", 0.1089, 0.47, 0.1747], ["O", 0.348, 0.1137, 0.8161], ["Mg", 0.2548, 0.3745, 0.2209], ["O", 0.8691, 0.165, 0.9533], ["O", 0.3142, 0.6318, 0.0167], ["Sr", 0.8303, 0.1185, 0.7513], ["Sr", 0.7831, 0.2484, 0.254], ["O", 0.2522, 0.6127, 0.7949], ["Mg", 0.0775, 0.6007, 0.2878], ["Sr", 0.7837, 0.3233, 0.5557], ["O", 0.2305, 0.3578, 0.3768], ["O", 0.0887, 0.4653, 0.6531], ["Sr", 0.8876, 0.3638, 0.9499], ["Sr", 0.7914, 0.5495, 0.3248], ["O", 0.3473, 0.8905, 0.9863], ["O", 0.9751, 0.5619, 0.9672], ["Sr", 0.5204, 0.3477, 0.938], ["Sr", 0.0814, 0.334, 0.4927], ["Sr", 0.6761, 0.1514, 0.0188], ["O", 0.3901, 0.8576, 0.4769], ["O", 0.62, 0.3835, 0.6756], ["O", 0.8563, 0.7283, 0.4903], ["O", 0.23, 0.6664, 0.5696], ["O", 0.1863, 0.9779, 0.3251]]}, "structure_after_r2scan": {"lattice_angstrom": [[12.184, 0.11, 0.06], [0.11, 12.121, -0.062], [0.06, -0.062, 12.271]], "sites_fractional": [["O", 0.2693, 0.8653, 0.7048], ["O", 0.7381, 0.6341, 0.7788], ["Sr", 0.4304, 0.7487, 0.7329], ["O", 0.1147, 0.7984, 0.8932], ["Mg", 0.3709, 0.6898, 0.4963], ["Mg", 0.5064, 0.5029, 0.6615], ["Mg", 0.5571, 0.9911, 0.1705], ["Mg", 0.9658, 0.5282, 0.1188], ["O", 0.0314, 0.0415, 0.784], ["Sr", 0.2634, 0.2317, 0.9726], ["O", 0.1559, 0.8211, 0.1355], ["Mg", 0.9865, 0.8847, 0.813], ["Sr", 0.5834, 0.1397, 0.4242], ["O", 0.7427, 0.7728, 0.2798], ["Mg", 0.1705, 0.7435, 0.7461], ["Sr", 0.9883, 0.7555, 0.0416], ["Mg", 0.657, 0.7257, 0.1536], ["O", 0.7065, 0.0542, 0.2087], ["O", 0.7068, 0.147, 0.5983], ["Mg", 0.9008, 0.7629, 0.3343], ["O", 0.9619, 0.2486, 0.3402], ["Mg", 0.2388, 0.7673, 0.005], ["Sr", 0.163, 0.4933, 0.9485], ["Mg", 0.7178, 0.4641, 0.7756], ["Sr", 0.0122, 0.0674, 0.3871], ["O", 0.1128, 0.082, 0.0101], ["Mg", 0.0067, 0.3795, 0.2691], ["Sr", 0.9346, 0.0179, 0.0778], ["O", 0.9302, 0.9199, 0.2722], ["O", 0.5759, 0.9782, 0.9974], ["O", 0.4666, 0.1739, 0.5841], ["O", 0.4554, 0.1847, 0.0299], ["O", 0.3975, 0.6481, 0.3458], ["Mg", 0.0635, 0.0963, 0.6355], ["O", 0.515, 0.6464, 0.5726], ["O", 0.3343, 0.3929, 0.8912], ["O", 0.6964, 0.4644, 0.9393], ["O", 0.4741, 0.2661, 0.3319], ["O", 0.8057, 0.9163, 0.6899], ["Mg", 0.4938, 0.8428, 0.0264], ["Sr", 0.2189, 0.9734, 0.8597], ["Sr", 0.3161, 0.2625, 0.6866], ["Sr", 0.5701, 0.7834, 0.3939], ["Sr", 0.6957, 0.7298, 0.6204], ["O", 0.3667, 0.4427, 0.6153], ["O", 0.8836, 0.8871, 0.9404], ["Sr", 0.2493, 0.0226, 0.1345], ["O", 0.6734, 0.9479, 0.4439], ["Mg", 0.0282, 0.1542, 0.9005], ["O", 0.6405, 0.5653, 0.189], ["Sr", 0.4352, 0.5994, 0.1619], ["Mg", 0.011, 0.3485, 0.7288], ["Sr", 0.298, 0.1609, 0.382], ["O", 0.9423, 0.6528, 0.2121], ["O", 0.1915, 0.157, 0.5592], ["O", 0.4273, 0.0484, 0.2466], ["Sr", 0.1827, 0.8641, 0.5214], ["O", 0.0779, 0.7394, 0.3731], ["Mg", 0.3657, 0.5504, 0.8798], ["Mg", 0.712, 0.4558, 0.0972], ["O", 0.8661, 0.4148, 0.7544], ["Sr", 0.3956, 0.4396, 0.42], ["O", 0.2605, 0.2218, 0.1743], ["Mg", 0.4824, 0.0865, 0.9044], ["O", 0.0128, 0.9716, 0.5472], ["O", 0.6962, 0.3689, 0.3701], ["O", 0.4128, 0.4123, 0.1862], ["O", 0.962, 0.2283, 0.6322], ["Sr", 0.4066, 0.9947, 0.6333], ["O", 0.6462, 0.3153, 0.1248], ["O", 0.5732, 0.8893, 0.6907], ["O", 0.5244, 0.8255, 0.1888], ["Mg", 0.4239, 0.216, 0.1833], ["Mg", 0.6848, 0.9811, 0.6008], ["Sr", 0.0345, 0.6245, 0.5306], ["O", 0.8663, 0.4147, 0.1588], ["Mg", 0.9175, 0.8548, 0.5892], ["O", 0.0706, 0.307, 0.8731], ["O", 0.99, 0.4933, 0.385], ["O", 0.5068, 0.5713, 0.814], ["Sr", 0.3442, 0.8495, 0.287], ["Mg", 0.088, 0.8588, 0.2707], ["Mg", 0.5866, 0.224, 0.6818], ["Sr", 0.9334, 0.6049, 0.7863], ["Mg", 0.6337, 0.6119, 0.9008], ["Mg", 0.2387, 0.5308, 0.6572], ["Mg", 0.5665, 0.3731, 0.2545], ["O", 0.6146, 0.7352, 0.9953], ["O", 0.605, 0.1786, 0.8356], ["O", 0.0141, 0.7663, 0.69], ["Sr", 0.7024, 0.8708, 0.8671], ["Mg", 0.7609, 0.9346, 0.304], ["O", 0.11, 0.4692, 0.1758], ["O", 0.3509, 0.1103, 0.8164], ["Mg", 0.2523, 0.3769, 0.2177], ["O", 0.872, 0.1645, 0.9558], ["O", 0.31, 0.6227, 0.0145], ["Sr", 0.834, 0.1146, 0.7495], ["Sr", 0.7891, 0.2466, 0.2488], ["O", 0.2483, 0.611, 0.7938], ["Mg", 0.0757, 0.5986, 0.29], ["Sr", 0.7897, 0.3226, 0.5543], ["O", 0.2298, 0.36, 0.3732], ["O", 0.0911, 0.4634, 0.6527], ["Sr", 0.8859, 0.3645, 0.9482], ["Sr", 0.7901, 0.5468, 0.3266], ["O", 0.3461, 0.8836, 0.9902], ["O", 0.9744, 0.5606, 0.9688], ["Sr", 0.5203, 0.3494, 0.947], ["Sr", 0.0848, 0.3319, 0.4936], ["Sr", 0.6787, 0.1477, 0.0196], ["O", 0.3859, 0.8545, 0.4758], ["O", 0.6257, 0.3877, 0.6719], ["O", 0.8574, 0.7294, 0.4932], ["O", 0.2299, 0.6662, 0.5703], ["O", 0.1815, 0.9774, 0.3255]]}, "run_times": ["r²SCAN and HSE06 on the channel's crystal in our DFT code (8 atoms): 8 s on 16 vCPUs (Intel Xeon).", "melt, quench and vibrations of the glass with PET-MAD, 6 runs (116 atoms): 2,060 to 2,735 s each on 4 vCPUs (AMD EPYC).", "r²SCAN relaxation of the glass in our DFT code, 6 runs (116 atoms): 131 to 851 s each on 16 vCPUs (AMD EPYC).", "levels of the glass in our DFT code, once with HSE06 and twice with dielectric-dependent PBE0, 6 runs (116 atoms): 345 to 571 s each on 16 vCPUs (AMD EPYC, Intel Xeon).", "melt and quench of the insulator on the channel with PET-MAD, 10 runs (288 atoms): 709 to 2,894 s each on 16 vCPUs (AMD EPYC, Intel Xeon).", "r²SCAN relaxation of the stack in our DFT code, 10 runs (384 atoms): 237 to 1,064 s each on 16 vCPUs (AMD EPYC, Intel Xeon)."]}